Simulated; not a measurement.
{"formula": "Rb2PuBr4Cl2", "space_group": "C2/m", "property": "magnetic ordering temperature, exchange couplings and magnons", "method": {"name": "r²SCAN+U (U = 1 eV on Pu) fit to collinear orders' energies, with a classical Monte Carlo", "program": "The DFT code and UppASD 6.0.2", "known_error": "Our tests had too few crystals with such spins to give its error."}, "notes": ["These values belong to the calculated collinear order, which may well not be the real one, and another order would have others.", "The couplings are from the energies of collinear orders, with the relaxed crystal held. 14 runs were made, in cells of up to 36 atoms. The k-meshes have 9 to 18 points.", "The Curie–Weiss temperature is much rougher than an ordering temperature, and can have the wrong sign where couplings compete.", "With the same couplings, quantum spins S would have mean-field and Curie–Weiss temperatures (S + 1)/S times as large as these classical ones.", "With a U the couplings and magnons may still be too strong. Classical spins order too low, which can hide that in the temperature.", "The remaining notes are on the crystal's structure and ground state.", "r²SCAN+U can choose the wrong magnetic order, or give one to a crystal that really has none."], "caution": "Some of these results are doubtful; see the notes after them.", "structure": {"cell": {"a": 12.759, "b": 7.656, "c": 6.44, "beta": 97.14}, "sites": [["Rb", "4i", 0.3387, 0, 0.7206], ["Pu", "2a", 0, 0, 0], ["Br", "8j", 0.0979, 0.2555, 0.7886], ["Cl", "4i", 0.1558, 0, 0.2978]], "relaxed_in": "r²SCAN+U (U = 1 eV on Pu)", "starting_structure": "a calculated one from the Alexandria database"}, "values": {"neel_temperature_K": null}, "ground_state": {"method": "r²SCAN+U", "program": "dft", "energy_above_hull_meV_per_atom": 8, "magnetic_order": "antiferromagnetic"}, "notes_on_the_results": {"notes": ["Because of the f moments of Pu, none of the figures below is given as a value.", "They are fitted to E = −Σ J e·e over pairs of unit vectors, so a positive J favours parallel spins. There are 4 couplings, out to 9.3 Å, which take in those of longer bonds. Of the couplings, 1 is too small to tell from none, and taken as none. The fit misses the energies by 0.00 meV per spin, where those energies span 1.3 meV per spin. The spins are Pu 4.0 μB, by the orders' net moments. Spin–orbit coupling is left out, and the functional describes the f moments of Pu badly, so what follows may be far from the truth.", "The chief couplings in meV, each with the first atom's number of such neighbours and how their spins lie: Pu–Pu +0.04 (2 at 6.44 Å, parallel), −0.10 (4 at 7.44 Å, half opposed), −0.50 (2 at 7.66 Å, opposed).", "All of one atom's couplings add up to: Pu +1.08 meV. In such a sum each counts as positive where it favours this order. In the model, parallel spins lie 1.2 meV per spin above this order, with the structure held.", "Cooled in UppASD, the model ends in a spiral or canted state, 0.01 meV per spin below this order. That gain is 1.9% of the cooled state's energy. In that state the Pu–Pu pairs at 7.44 Å that are parallel in this order have a mean cosine of −0.14, and the Pu–Pu pairs at 7.44 Å that are opposed in this order have a mean cosine of −0.09.", "In a classical Monte Carlo (UppASD) the cooled state orders at 1.4 K, against 4.3 K in mean field. That state isn't the collinear order that was calculated. The Curie–Weiss temperature is −5.1 K for these classical spins.", "The remaining notes are on the crystal's structure and ground state.", "The ground state's moments on plutonium are the spins alone, without the orbital moments that spin–orbit coupling brings. The real moments on plutonium, and their order, may be quite different, or they may vanish."]}, "run_times": {"this_property": ["r²SCAN+U single point, 8 runs (spin-polarised): from 18 s (18 atoms, 18 k-points) to 2.7 min (36 atoms, 12 k-points) on 16 vCPUs (Intel Xeon), summing to 9.1 min.", "r²SCAN+U single point, 6 runs (18 atoms, spin-polarised): from 84 s to 2.6 min (both of those: 18 k-points) on 4 vCPUs (Intel Xeon), summing to 12 min.", "UppASD, classical Heisenberg Monte Carlo temperature scan with the model's ground state (2 spins and 8 couplings per cell, supercells of some thousands of spins): 22 s on 16 vCPUs (AMD EPYC).", "Together these used 3.3 vCPU-hours."]}}